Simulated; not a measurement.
{"formula": "La2CuRuO6", "space_group": "C2/m", "property": "electronic permittivity and Born charges", "method": {"name": "HSE06 perturbation theory, with the ions held, on the structure from r²SCAN, in its magnetic order", "program": "dft", "known_error": "In our tests of HSE06 on 15 magnetic insulators, beside four in which it gave no value or didn't finish, the electronic permittivity was typically 6% from the measured one, and no crystal's mean error was much over 10%, except in two compounds of Eu, whose values were 20 and 51% too high, but no tested crystal had a moment on a 4d or 5d metal."}, "notes": ["HSE06, or a U, can also open a gap in a crystal that is really a metal, and an insulator's response then doesn't apply to it.", "The indices and the reflectance, at normal incidence, hold well below the gap and above the vibrations, and the polarisability is by Clausius and Mossotti's relation. A single permittivity is a mean over directions, and the single index and the reflectance follow from the mean electronic permittivity. The principal indices are listed lowest first, and the birefringence is their spread.", "Tensors have x along a and y in the plane of a and b, and a Born tensor is that of the atom at its site's listed position, with a row for each direction of the field. An element's sites are numbered in the structure's order.", "The structure's stability wasn't tested in HSE06.", "The remaining notes are on the crystal's structure and ground state.", "r²SCAN binds monovalent Cu in oxides too weakly against divalent Cu and the metal, by about 0.1 eV for each Cu atom in our test against measurement. So it makes Cu₂O unstable against CuO and Cu, though the real one is stable.", "Without a U, r²SCAN can turn an insulating oxide or halide with moments into a metal.", "r²SCAN can give a metal moments that are too large, or that the real one lacks, and can choose the wrong order."], "caution": "Some of these results are doubtful; see the notes after them.", "values": {"electronic_permittivity": 5.69, "refractive_index": 2.39, "principal_refractive_indices": [2.29, 2.41, 2.453], "birefringence": 0.163, "reflectance_below_the_gap": 0.167, "electronic_polarisability_Å3_per_formula_unit": 18.2, "electronic_permittivity_tensor": [[5.47, 0, -0.35], [0, 5.81, 0], [-0.35, 0, 5.79]], "born_charges_e": [{"site": "La", "mean": 4.26, "tensor": [[4.1, 0, -0.06], [0, 4.2, 0], [-0.53, 0, 4.49]]}, {"site": "Cu", "mean": 2.64, "tensor": [[2.3, 0, -0.4], [0, 2.77, 0], [-0.02, 0, 2.83]]}, {"site": "Ru", "mean": 4.31, "tensor": [[4.97, 0, -0.35], [0, 4.18, 0], [-0.59, 0, 3.77]]}, {"site": "O1", "mean": -2.61, "tensor": [[-2.56, 0, -0.51], [0, -1.82, 0], [-0.31, 0, -3.46]]}, {"site": "O2", "mean": -2.56, "tensor": [[-2.59, 0.64, 0.48], [0.85, -2.93, -0.34], [0.57, -0.47, -2.16]]}]}, "structure": {"cell": {"a": 9.943, "b": 5.426, "c": 5.588, "beta": 123.96}, "sites": [["La", "4i", 0.2508, 0, 0.7401], ["Cu", "2a", 0, 0, 0], ["Ru", "2d", 0, 0.5, 0.5], ["O", "4i", 0.2659, 0, 0.1722], ["O", "8j", 0.0545, 0.2511, 0.3085]], "relaxed_in": "r²SCAN", "starting_structure": "a calculated one from the Alexandria database"}, "ground_state": {"method": "r²SCAN", "program": "dft", "energy_above_hull_meV_per_atom": 29, "magnetic_order": "ferromagnetic", "kind_of_order_is_decided_in_this_method": false}, "notes_on_the_results": {"notes": ["The crystal has no gap in r²SCAN, and a separate run found one of 1.28 eV in HSE06.", "Where the gap without exact exchange is narrow or closed, as it is here, HSE06's electronic permittivity can be far off.", "The remaining notes are on the crystal's structure and ground state.", "The magnetic order is undecided, since the lowest states are too close to rank with confidence.", "The gap depends on the order: in r²SCAN and on the same k-points, another state, with opposed spins and no net moment, has a gap of 0.24 eV.", "The ground state leaves out spin–orbit coupling, which is strong on Ru, and can change or remove the moments, and with them the order and any gap."]}, "run_times": {"this_property": ["HSE06 single point (10 atoms, 4×4×4 k-mesh, spin-polarised): 30 s on 16 vCPUs (Intel Xeon).", "HSE06 DFPT permittivity and Born charges with their ground state (10 atoms, 4×4×4 k-mesh, further k-points of its own for the field's response, spin-polarised): 4.8 min on 32 vCPUs (Intel Xeon).", "Together these used 2.7 vCPU-hours."]}}